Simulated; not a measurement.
{"formula": "Sc3Ag2Al", "space_group": "Cmmm", "property": "optical response and colour of a metal", "method": {"name": "r²SCAN", "program": "dft", "known_error": "In our tests on 21 metals, its reflectance near 633 nm missed the measured one by 4 percentage points in the median, but by 19 to 28 in copper, TiN and AuAl₂, and in an earlier test by 38 in VN."}, "notes": ["The spectrum is that of independent particles, without local fields or spin–orbit coupling. The free electrons' damping isn't calculated, but taken as 0.1 eV. The transitions between bands are smeared by 0.1 eV, and their lifetimes, which would smooth peaks and dips, are left out.", "A reflectance is a flat surface's at normal incidence, and the colour is that of its mirror reflection in daylight. They and ε are means over polarisations. The film is free-standing and has that mean ε, and the sunlight is AM1.5G. The sphere is far smaller than the wavelength, and a value for a range is a mean over photon energy.", "r²SCAN puts the filled d bands of Ag too high, so any transitions from them begin too low, in a true metal by some tenths of an eV.", "The lowest plasmon is taken as the first energy at which ε₁ rises through zero with an ε₂ under 2, or under 5 if that zero is sharp. The strongest peak of energy loss can lie far higher. Over 8 eV ε₁ often grazes zero, so the plasmon can be many eV wide, and another zero could have counted. Its energy hasn't been tested against measurement."], "caution": "The crystal's structure or ground state is in some doubt; see the notes after the results.", "structure": {"cell": {"a": 4.832, "b": 14.514, "c": 3.391}, "sites": [["Sc", "2a", 0, 0, 0], ["Sc", "4i", 0, 0.3318, 0], ["Ag", "4j", 0, 0.1596, 0.5], ["Al", "2c", 0.5, 0, 0.5]], "relaxed_in": "r²SCAN", "starting_structure": "a guess, made by putting other elements into another crystal's structure, and relaxing or resizing it with learned potentials"}, "values": {"unscreened_plasma_energy_of_free_electrons_eV": 3.93, "least_unscreened_plasma_energy_over_polarisations_eV": 3.79, "polarisation_of_plasmon_and_onset": "none, as they are those of the mean ε", "lowest_plasmon_eV": 12.2, "interband_onset_eV": null, "reflectance_percent": {"450 nm": 44, "550 nm": 48, "633 nm": 52, "650 nm": 53}, "permittivity_at_633_nm": {"ε1": -2.5, "ε2": 15}, "interband_ε2": {"0.5 eV": 44, "0.75 eV": 29, "1 eV": 19, "1.25 eV": 18, "1.5 eV": 18, "2 eV": 14, "3 eV": 9.3, "5 eV": 7.8}, "plasmonic_quality_−ε1/ε2_at_633_nm": 0.17, "colour_CIELAB": {"L*": 75, "a*": 4, "b*": 4, "C*": 5}, "sunlight_absorbed_by_an_opaque_piece_percent": 46, "daylight_through_a_10_nm_film_percent": 35, "width_of_hyperbolic_range_eV": 0.0, "absorption_of_a_small_sphere_in_water_um2_per_um3": {"400 to 700 nm": 22, "700 to 1350 nm": 7.6}, "mean_interband_ε2_from_800_to_2500_nm": 23}, "ground_state": {"method": "r²SCAN", "program": "dft", "energy_above_hull_meV_per_atom": 0, "magnetic_order": "none"}, "notes_on_the_results": {"notes": ["The free electrons' plasma energy is 3.93 eV (3.9 along a, 3.8 along b and 4.1 along c). The mean ε₁ first rises through zero at 3.46 eV, but with an ε₂ of 6.5 that is too damped to count as a plasmon. The lowest zero that is sharp, or has little loss, is the plasmon at 12.20 eV.", "Up to 8 eV, the mean ε₂ of the transitions between bands has a local peak of 8.9 at 6.2 eV. It is already over 1 at 0.3 eV, the lowest energy that is looked at, so no onset is given. A clear window, in which it stays under 1 just above the plasmon, is looked for only where the plasmon lies under 5 eV.", "At 633 nm, depending on the polarisation, it reflects 51% along a, 55% along b and 52% along c, a contrast of 4 points.", "The absorption of a small sphere of it in water has no strong, clear peak between 0.5 and 5 eV, but rises to 45 μm² per μm³ by 5 eV. The sphere's plasmon needs ε₁ near −3.5 and a small ε₂.", "From 5.61 eV to 6.04 eV, ε₁ is negative for one polarisation and positive for another, and that is the widest of several such stretches. But to count as hyperbolic it has to be larger in size than ε₂ in both, and no such range is 0.05 eV wide. Within that stretch it comes nearest at 5.86 eV, where ε is 0.50 + 8.7i along a, −0.49 + 8.5i along b and −0.06 + 8.4i along c.", "The remaining notes are on the crystal's structure and ground state.", "Learned potentials relaxed some other structures of this formula and put them higher, and DFT didn't calculate them, so one may still be lower."]}, "run_times": {"this_property": ["r²SCAN single point with independent-particle optics (6 atoms, 486 k-points, 89 bands, k·p interpolation between the k-points): 73 s on 4 vCPUs (AMD EPYC)."]}}